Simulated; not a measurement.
{"formula": "Cd4TeSe3", "space_group": "P-43m", "property": "point defect", "of": {"defect": "Li on Cd's site"}, "method": {"name": "DD-RSH-CAM supercell at one k-point, with the atoms relaxed from where r²SCAN+rVV10 left them after a search in PBEsol, and corrected for its size, with r²SCAN+rVV10's changes of energy in a larger supercell of 96 atoms", "program": "VASP 6.6.1, with our DFT code for the band gap and the permittivities, and pydefect 0.10.1 for the correction", "known_error": "Four deep acceptors' levels were 0.4 to 1.2 eV deeper than measured; those tests had no larger supercell and no relaxation in the hybrid."}, "notes": ["Charges from +1 to −1 were calculated, in a supercell of 48 atoms whose images lie 10.7 Å apart. There, at one mean-value k-point, away from Γ, VASP relaxed eleven defect structures with PBEsol, and then, with r²SCAN+rVV10, the best at each charge that the defect held. A relaxation stops, often at its first step in the second functional, once it is predicted to gain under 4 meV more in the first or 8 meV in the second, and that gain is counted. One that runs out of steps may have up to 50 meV left. The size correction (after Kumagai and Oba) uses a static permittivity of 10.2.", "This Li has no valence electron left to give once the defect's charge is −1, so at +1 the further holes are on the host's atoms, some of which may have formed a new bond. Only the nearest neighbours are listed, so longer bonds may be left out.", "The remaining notes are on the crystal's structure and ground state.", "Without spin–orbit coupling, a narrow gap in r²SCAN+rVV10 of a compound of Sb, Te, Hg or Tl can be too wide as well as too narrow.", "With spin–orbit coupling a gap in r²SCAN+rVV10 is usually too narrow, so it needn't be nearer the real one than the gap without."], "caution": "Some of these results are doubtful; see the notes after them.", "structure": {"cell": {"a": 6.206}, "sites": [["Cd", "4e", 0.2589, 0.2589, 0.2589], ["Te", "1a", 0, 0, 0], ["Se", "3c", 0, 0.5, 0.5]], "relaxed_in": "r²SCAN+rVV10", "starting_structure": "an ordered model of a disordered alloy, made by putting other elements into a structure from the Materials Project or the Crystallography Open Database and relaxing it with the learned potential PET-OMat"}, "values": {"host_band_gap_eV": 1.84, "stable_charges": [1, -1], "further_charges_may_be_stable": true, "transition_levels": [{"charges": "+1/-1", "above_valence_band_eV": 0.41, "below_conduction_band_eV": 1.43}]}, "ground_state": {"method": "r²SCAN+rVV10", "program": "our DFT code", "energy_above_hull_meV_per_atom": 11, "magnetic_order": "none"}, "notes_on_the_results": {"notes": ["VASP then relaxed the perfect cell and four of the defect's structures in DD-RSH-CAM, on the same lattice but without dispersion forces. The perfect cell's atoms hardly moved. The valence-band top is the perfect cell's highest level, moved by r²SCAN's step from its k-point to the true top, and the gap of 1.8 eV is DD-RSH-CAM's by our DFT code. These values leave out spin–orbit coupling, which narrows the ground state's gap by 0.16 eV. DD-RSH-CAM's share of exact exchange falls from 100% at short range to 15% at long range, which is the inverse of the crystal's electronic permittivity, and is half way between at 0.4 Å.", "With r²SCAN+rVV10, VASP also relaxed the states that are stable or nearly so in a larger supercell, of 96 atoms whose images lie 15.2 Å apart, and corrected them likewise. That changed their energies by −0.06 eV at +1, −0.03 eV at 0 and −0.03 eV at −1. DD-RSH-CAM wasn't run in that cell, and its energies at those charges are given the same changes.", "As the Fermi level rises through the gap, the defect's charge goes from +1 to −1. (+1/−1) lies 0.41 eV above the valence-band top and 1.43 eV below the conduction-band bottom. It takes more than one electron at once (negative U), and there the charge 0 lies 0.17 eV higher.", "Counting from the valence-band top, the study from r²SCAN+rVV10's energies, in HSE06's gap of 1.4 eV, has (0/−1) at 0.20 eV. That puts (0/−1) 1.20 eV below HSE06's conduction-band bottom. That study's energy at a charge of 0 isn't plain r²SCAN's, whose self-interaction tends to spread a carrier. The trapped hole's energy is taken from its orbital, as calculated in the same structure without that carrier.", "At a charge of −1, it has 3 Se at 2.54 Å and 1 Te at 2.68 Å, where Cd had 3 Se at 2.66 Å and 1 Te at 2.78 Å. At a charge of +1, it has 3 Se at 2.41 to 2.60 Å and 1 Te at 2.76 Å, where Cd had 3 Se at 2.66 Å and 1 Te at 2.78 Å, and lies 0.6 Å off the site, and one Se atom has moved 0.9 Å off its site.", "The defect's own relaxation in DD-RSH-CAM gained 0.02 eV at +1, 0.07 eV at 0 and 0.01 eV at −1.", "The following capture's numbers are only for information, and aren't settled, since one of its two states isn't counted as stable. At a charge of 0 the defect can capture an electron from the conduction-band bottom, which frees 1.60 eV. The atoms then move, by 3.7 amu^½ Å in mass-weighted distance, and give 0.33 eV to phonons, so the emission peaks at 1.27 eV. Of that relaxation, 0.07 eV is the correction for the cell's size, mostly for the ions' polarisation beyond it. The motion and its forces are only those within the cell. By the forces that set off that motion, the phonons' mean energy is 24 meV, and so the Huang–Rhys factor is 14. That makes the band 0.21 eV wide at half its height in the cold, and 0.32 eV at 300 K. The two states' parabolas cross 1.2 eV up, which is the classical barrier to capture without light. Any error in DD-RSH-CAM's gap passes into these energies. This capture is at the level (0/−1), 0.24 eV above the valence-band top and 1.60 eV below the conduction-band bottom. That isn't among the levels above, since the state at a charge of 0 misses being stable by 0.17 eV where it comes nearest. In that state, with one unpaired electron and 63% of the atoms' spin on one Te, it has 3 Se at 2.47 to 2.50 Å and 1 Te at 2.95 Å, where Cd had 3 Se at 2.66 Å and 1 Te at 2.78 Å, and lies 0.3 Å off the site.", "No starting structure put a second hole into the first one's distortion, so a state with two may lie lower than any here, which would deepen its level or add one.", "Another form of this crystal is 3 meV per atom lower, so this one may be unstable to a distortion that this supercell can't hold."]}, "run_times": {"this_property": ["Our DFT code, r²SCAN DFPT permittivity and Born charges with their ground state (8 atoms, 5×5×5 k-mesh, 7×7×7 k-mesh for the density and further k-points of its own for the field's response): 64 s on 16 vCPUs (AMD EPYC).", "Our DFT code, RPA@r²SCAN dielectric matrix at one q-point with its ground state (8 atoms, 4 k-points, 997 empty bands, 150 eV screening cutoff): 13 s on 16 vCPUs (AMD EPYC).", "Our DFT code, DD-RSH-CAM single point (8 atoms, 54 k-points): 17 s on 16 vCPUs (AMD EPYC).", "Our DFT code, DD-RSH-CAM's screened stand-in single point with band energies (8 atoms, 54 k-points, bands at 1 k-point): 37 s on 16 vCPUs (Intel Xeon).", "Our DFT code, r²SCAN single point, 2 runs (8 atoms): 8 s (54 k-points) and 12 s (256 k-points) on 4 vCPUs (AMD EPYC).", "Our DFT code, r²SCAN single point with band energies, 3 runs (8 atoms, 5×5×5 k-mesh): from 9 s (bands at 2 k-points) to 17 s (bands at 36 k-points) on 4 vCPUs (AMD EPYC), summing to 36 s.", "Our DFT code, HSE06 single point with band energies (8 atoms, 54 k-points, bands at 1 k-point): 26 s on 16 vCPUs (AMD EPYC).", "Our DFT code, r²SCAN DFPT Γ-point phonons, permittivity and Born charges with their ground state (8 atoms, 5×5×5 k-mesh, 7×7×7 k-mesh for the density and further k-points of its own for the field's response): 76 s on 16 vCPUs (AMD EPYC).", "pydefect, finite-size charge corrections, 23 runs: 2 to 5 s each on 4 vCPUs, summing to 60 s.", "Its runs, timed or not, include those on the perfect crystal, and the semilocal search for the defect's structures."]}}